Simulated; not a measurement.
{"property": "how strain changes a hop's barrier", "host": "wurtzite ZnO", "formula": "ZnO", "defect": "In on a site of Zn paired with a vacancy of Zn", "symbol": "In_Zn–v_Zn", "method": "Plane-wave PAW DFT, in a supercell of 140 sites with one k-point away from Γ, Gaussian smearing of 0.01 eV and no symmetry, at 0 K and without vibrations, dispersion or spin–orbit coupling. The starts are the lowest form and the highest saddle of the lowest path for long-range travel that a search with elastic bands had found in r²SCAN, without strain and with an older build. That path keeps the vacancy within 4.6 Å of the guest. r²SCAN relaxed the atoms to 0.005 eV/Å without strain, and to 0.01 at each strain of the series. The saddle, to twice those forces, came from a minimum-mode search that tested its curvature and order once but not its ends, and was mostly followed by relaxations across that mode and our own Newton steps along it. HSE06 and PBEsol each moved the atoms again, without strain. Each method has its own lattice and elastic constants, and its cutoff's middle is 570 eV in r²SCAN, 510 eV in HSE06 and 510 eV in PBEsol. Each relaxed cell was searched for lower electronic states. A strained one starts from the unstrained structure and magnetic order, so another form may come lower under strain. Dipoles come from the stress less the perfect supercell's, averaged over the defect's own symmetry. Charged formation energies have Kumagai and Oba's correction, with r²SCAN's static permittivity and its slope in the strain. Their dipoles take the band edge's own slope, in place of the program's estimated offset. A barrier is a plain difference of energies.", "known_error": "This kind missed its check against measurements. The main methods missed five measured migration volumes, all small, by 93% of their mean size on average. Only one was in a host with a gap, germanium, where r²SCAN has the right sign but over twice the size. No saddle's anisotropy was checked. A migration volume can depend on the supercell's size, mostly in oxides and Ge. In r²SCAN a larger supercell changed 13 of 77 migration volumes by over 10% and 0.5 Å³, with a median of 19% among those. Ten of them were among the 32 in oxides, and two among the five in Ge.", "definitions": "Strain and stress are positive in tension. The conventional cell's a lies along x and its b in the plane of x and y, and tensors are listed as xx, yy, zz, yz, xz and xy. The elastic dipole is minus the formation energy's slope in the strain, with the atoms' chemical potentials fixed. The relaxation volume is that energy's slope in the pressure, where 1 Å³ is 6.24 meV/GPa. It's the crystal's change of volume at a fixed number of sites. An atom's listed neighbours are only its nearest, and may leave out bonds that are over about a tenth longer. So these volumes and the series leave out the new site that a vacancy's atom may take elsewhere, which its formation volume and enthalpy would include. A charged defect's values depend on where its electrons go, and have the Fermi level tied to the valence band's top unless they name the conduction band. Where a strain splits either edge, dipoles and slopes take its mean. The barrier is the saddle's energy over the lowest form's, which needn't lie beside it, and leaves out the defect's formation. The migration dipole is the saddle's less the mean over the lowest form's orientations, and a positive migration volume means that pressure raises the barrier. Under biaxial strain the crystal is a film on the named plane with a free face, and under uniaxial stress a bar along the named direction with free sides, both by linear elasticity. Slopes are for the printed orientation under each equivalent plane or direction. The series takes at each sign the one that lowers the energy most, as if the defect could turn, and does so for the form and the saddle separately, so it gives the easiest copy of this hop, which needn't be enough for long-range travel. The barrier's slopes hold only while a strain splits the lowest form's orientations by less than kT.", "notes": ["Another saddle on the path lay within 0.15 eV of this one, and could become the highest under strain.", "Another form lay within 0.15 eV of the lowest, and could fall below it under strain.", "Another path's top lay within 0.15 eV of this saddle, and could come lower under strain.", "This charge needn't be the stable one at a given Fermi level.", "Without strain, one such path runs only within one plane, or any equivalent one, and the search found none as low that spreads further."], "host_crystal": {"space_group": "P6_3mc", "a_b_c_Å": {"r²SCAN": [3.236, 3.236, 5.211], "HSE06": [3.249, 3.249, 5.221], "PBEsol": [3.23, 3.23, 5.213]}, "volume_per_atom_Å3": {"r²SCAN": 11.81, "HSE06": 11.94, "PBEsol": 11.77}, "bulk_modulus_GPa": {"r²SCAN": 150, "HSE06": 145, "PBEsol": 145}, "elastic_constants_in_r²SCAN_GPa": {"C11": 210, "C12": 130, "C13": 113, "C33": 222, "C44": 38, "C66": 40}, "band_gap_eV": {"r²SCAN": 1.26, "HSE06": 2.52, "PBEsol": 0.72}, "gap_under_pressure_meV_per_GPa": {"r²SCAN": 10.3, "HSE06": 16.1, "PBEsol": 9.9}}, "lowest_form": {"charge": -1, "net_spin_μB": 0, "structure_in_r²SCAN": {"point_group_within_0.1_Å": "m", "in_words": "One In has 4 O at 1.99 to 2.21 Å, and lies 0.38 Å from a site of Zn, which in the perfect crystal has 4 neighbours at a mean 1.97 Å. A site of Zn, which in the perfect crystal has 4 neighbours at a mean 1.97 Å, is empty, with 4 O at 2.10 to 2.19 Å from its middle.", "nearest_atoms_Å": ["In -0.77 0.45 1.12", "O 0.94 -0.55 1.07", "O -2.58 -0.52 0.82", "O -0.84 2.49 0.82", "O -1.00 0.58 -1.54", "O 2.55 0.59 -1.77", "O 0.78 -2.51 -1.79", "O -0.86 0.49 3.32"]}, "Bader_charges_and_volumes_in_r²SCAN": "In +1.87 e and 13.8 Å³; the perfect host's O -1.29 e and 13.1 Å³; the perfect host's Zn +1.29 e and 10.5 Å³", "elastic_dipole_eV": {"r²SCAN": [5.5, 5.5, -1.8, -0.6, 1.0, 0.0], "HSE06": [7.1, 7.1, 1.8, -0.5, 0.8, 0.0], "PBEsol": [5.4, 5.3, -0.5, -0.5, 0.9, 0.0]}, "relaxation_volume_Å3": {"r²SCAN": 3.2, "HSE06": 5.7, "PBEsol": 3.7}, "relaxation_volume_with_the_Fermi_level_at_the_conduction_band_Å3": {"r²SCAN": 1.5, "HSE06": 3.2, "PBEsol": 2.1}}, "saddle": {"charge": -1, "net_spin_μB": 0, "structure_in_r²SCAN": {"point_group_within_0.1_Å": "1", "in_words": "One In has 4 O at 2.01 to 2.09 Å, and lies on a site of Zn, which in the perfect crystal has 4 neighbours at a mean 1.97 Å. One Zn lies between the sites, with 2 O at 1.79 to 1.86 Å. A site of Zn, which in the perfect crystal has 4 neighbours at a mean 1.97 Å, is empty, with 3 O at 2.00 to 2.04 Å and 1 O at 2.26 Å from its middle. A site of Zn, which in the perfect crystal has 4 neighbours at a mean 1.97 Å, is empty, with 2 O at 1.95 to 2.00 Å and 2 O at 2.16 to 2.29 Å from its middle. The host's other largest moves are O by 0.33 Å.", "nearest_atoms_Å": ["In -2.38 -0.67 1.06", "Zn 0.90 0.16 -0.61", "O 0.74 1.30 0.76", "O 0.79 -0.88 -2.15", "O 2.39 2.08 -2.08", "O -0.90 2.14 -2.14", "O -0.84 -1.69 0.28", "O 2.39 -1.55 0.29", "O -2.50 1.28 0.43", "O -2.50 -0.68 3.13", "O -4.14 -1.62 0.44", "O 0.72 -0.68 3.34"]}, "Bader_charges_and_volumes_in_r²SCAN": "In +1.83 e and 14.1 Å³; Zn +1.28 e and 12.1 Å³", "elastic_dipole_eV": {"r²SCAN": [6.2, 5.7, 3.4, 3.7, -0.3, 0.1], "HSE06": [8.4, 7.8, 5.4, 3.7, -0.3, 0.1], "PBEsol": [5.8, 5.3, 3.3, 3.4, -0.3, 0.0]}, "relaxation_volume_Å3": {"r²SCAN": 5.4, "HSE06": 7.9, "PBEsol": 5.3}, "relaxation_volume_with_the_Fermi_level_at_the_conduction_band_Å3": {"r²SCAN": 3.8, "HSE06": 5.3, "PBEsol": 3.7}}, "hop": {"largest_moves_between_its_ends": "Zn by (0.1, -1.8, 2.5) Å", "barrier_eV": {"r²SCAN": 1.19, "HSE06": 1.22, "PBEsol": 1.13}, "migration_dipole_eV": {"r²SCAN": [0.7, 0.2, 5.2, 3.7, -0.3, 0.1], "HSE06": [1.3, 0.7, 3.6, 3.7, -0.3, 0.1], "PBEsol": [0.5, -0.1, 3.8, 3.4, -0.3, 0.0]}, "migration_volume_Å3": {"r²SCAN": 2.2, "HSE06": 2.1, "PBEsol": 1.6}, "slopes_of_the_barrier": {"meV_per_%_of_biaxial_strain": {"(0 0 1)": {"r²SCAN": 45, "HSE06": 14, "PBEsol": 34}}, "meV_per_%_of_strain_under_uniaxial_stress": {"[1 0 0]": {"r²SCAN": 8, "HSE06": 0, "PBEsol": 5}, "[1 1 0]": {"r²SCAN": 13, "HSE06": 4, "PBEsol": 10}, "[0 1 0]": {"r²SCAN": 14, "HSE06": 8, "PBEsol": 12}}}, "classical_rates_with_an_assumed_prefactor_of_1e13_per_s": {"at_400_°C": {"log10_of_hops_per_s": {"r²SCAN": 4.1, "HSE06": 3.9, "PBEsol": 4.6}, "factor_at_1_GPa_of_pressure": {"r²SCAN": 0.79, "HSE06": 0.79, "PBEsol": 0.84}, "range_of_the_methods_in_decades": 0.7}}}, "agreement_of_the_methods": "Each of the defect's volumes and slopes has 3 methods. Of the 9 that aren't close to zero, they differ on the sign of 1 (the uniaxial slope for the barrier on [1 0 0]), and their range is a median 46% of the largest size.", "series_in_r²SCAN": {"hydrostatic_pressure": {"volume_change_%": [-1.5, 0.0, 1.5], "pressure_GPa": [2.33, 0.0, -2.17], "lowest_form": {"mean_distance_from_In_to_its_4_nearest_O_Å": [2.087, 2.083, 2.078], "mean_distance_from_an_empty_site_of_Zn_to_its_neighbours_Å": [2.111, 2.156, 2.204]}, "saddle": {"mean_distance_from_In_to_its_4_nearest_O_Å": [2.052, 2.058, 2.063], "mean_distance_from_an_empty_site_of_Zn_to_its_neighbours_less_any_that_has_left_its_site_Å": [2.058, 2.09, 2.123]}, "barrier_eV": [1.223, 1.192, 1.163]}, "biaxial_strain_on_(0 0 1)": {"strain_%": [-2.0, -1.0, 0.0, 1.0, 2.0], "stress_GPa": [-4.6, -2.27, 0.0, 2.19, 4.27], "volume_change_per_unit_strain": 0.98, "lowest_form": {"mean_distance_from_In_to_its_4_nearest_O_Å": [2.055, 2.066, 2.083, 2.099, 2.112], "mean_distance_from_an_empty_site_of_Zn_to_its_neighbours_Å": [2.1, 2.128, 2.156, 2.19, 2.224]}, "saddle": {"mean_distance_from_In_to_its_4_nearest_O_Å": [2.053, 2.055, 2.058, 2.061, 2.065], "mean_distance_from_an_empty_site_of_Zn_to_its_neighbours_less_any_that_has_left_its_site_Å": [2.041, 2.064, 2.09, 2.121, 2.154]}, "barrier_eV": [1.105, 1.148, 1.192, 1.232, 1.256]}, "uniaxial_stress_along_[1 0 0]_unless_another_is_named": {"strain_%": [-1.0, 0.0, 1.0], "stress_GPa": [-1.21, 0.0, 1.18], "volume_change_per_unit_strain": 0.26, "lowest_form": {"direction": ["[1 1 0]", null, "[1 0 0]"], "mean_distance_from_In_to_its_4_nearest_O_Å": [2.077, 2.083, 2.089], "mean_distance_from_an_empty_site_of_Zn_to_its_neighbours_Å": [2.149, 2.156, 2.164]}, "saddle": {"direction": ["[0 1 0]", null, "[1 0 0]"], "mean_distance_from_In_to_its_4_nearest_O_Å": [2.057, 2.058, 2.058], "mean_distance_from_an_empty_site_of_Zn_to_its_neighbours_less_any_that_has_left_its_site_Å": [2.083, 2.09, 2.099]}, "barrier_eV": [1.177, 1.192, 1.199]}}, "run_times": ["r²SCAN relaxation and search for lower states of the perfect supercell, in the DFT code (140 atoms): 112 s on 8 vCPUs (AMD EPYC).", "r²SCAN relaxation and search for lower states, in the DFT code (139 atoms): 112 s on 8 vCPUs (AMD EPYC).", "r²SCAN relaxations and searches for lower states under strain of the perfect supercell, in the DFT code, 5 runs (140 atoms): 156 to 310 s each on 8 vCPUs (AMD EPYC).", "r²SCAN relaxations and searches for lower states under strain, in the DFT code (139 atoms): 1,929 s on 8 vCPUs (Intel Xeon).", "r²SCAN saddle search and search for lower states, in the DFT code (139 atoms): 1,826 s on 8 vCPUs (Intel Xeon).", "r²SCAN saddle searches and searches for lower states under strain, in the DFT code (139 atoms): 2,829 s on 8 vCPUs (Intel Xeon).", "HSE06 relaxation and search for lower states of the perfect supercell, in the DFT code (140 atoms): 24 s on one H200.", "HSE06 relaxation and search for lower states, in the DFT code (139 atoms): 26 s on one H100.", "HSE06 saddle search and search for lower states, in the DFT code (139 atoms): 44 s on one H100.", "PBEsol relaxation and search for lower states of the perfect supercell, in the DFT code (140 atoms): 54 s on 8 vCPUs (AMD EPYC).", "PBEsol relaxation and search for lower states, in the DFT code (139 atoms): 86 s on 8 vCPUs (AMD EPYC).", "PBEsol saddle search and search for lower states, in the DFT code (139 atoms): 117 s on 8 vCPUs (AMD EPYC)."]}